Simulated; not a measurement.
{"formula": "BaNi4As2", "space_group": "R-3m", "property": "orbital make-up of the electronic states", "method": {"name": "r²SCAN, with Löwdin's projections of the states", "program": "our DFT code", "known_error": "In our tests on 61 crystals, our DFT code and VASP agreed within 0.05 eV on a centre and 1 point on a share nine times in ten, but another choice of orbitals often changes a share by 10 to 60% of itself, and typically moves a centre by 0.1 eV, or by 0.3 for an early metal's d and 0.7 for a metal's p."}, "notes": ["Our DFT code projects the states on free atoms' orbitals, made orthogonal by Löwdin's method, and our own script averages over energy, so counts and shares are approximate.", "A shell's centre is the mean energy of the middle 80% of its filled states, over all its element's atoms, and its marks are the means around their 10% and 90% points. Its count includes its share of the bonds, so a formally empty shell has one too.", "Energies are from the Fermi level, and states are counted down to −12 eV, or −17 for Ba 5p, As 4s and As 4p. A shell may have gaps between its marks, so its centre is a mean and needn't be a level. Weight in a distant band can pull a mark far out, and the centre too.", "Densities of states are of both spins, and are converged to about 5%, except beside narrow peaks and in dips. Those at the Fermi level are averaged over about 0.1 eV, so beside a steep edge they take in its tail.", "The rest of the states lies in shells that aren't named, such as most elements' outer s, or in no orbital, as between the atoms. Most metals' empty p shells aren't projected on, so their neighbours' counts and shares take in part of that weight.", "The empty d shell of Ba is projected on for the shares, and not for the counts.", "The d shell of Ba is wide enough to take in part of the neighbours' states, so its weight at the Fermi level can be too high.", "These states are calculated without spin–orbit coupling, which would split Ba 5p."], "values": {"filled_shells": {"Ba 5p": {"electrons_per_atom": 6.0, "centre_eV": -13.86, "lower_mark_eV": -14.4, "upper_mark_eV": -12.5}, "Ni 3d": {"electrons_per_atom": 8.9, "centre_eV": -1.87, "lower_mark_eV": -3.8, "upper_mark_eV": -0.6}, "As 4s": {"electrons_per_atom": 1.7, "centre_eV": -11.82, "lower_mark_eV": -13.5, "upper_mark_eV": -7.7}, "As 4p": {"electrons_per_atom": 4.1, "centre_eV": -4.18, "lower_mark_eV": -6.3, "upper_mark_eV": -1.2}}, "states_at_the_fermi_level_per_eV_per_atom": 0.55, "mean_states_per_eV_per_atom_in_ranges_from_the_fermi_level": {"−1.5 to 0 eV": 1.66, "−0.3 to 0 eV": 0.87, "0 to 0.3 eV": 0.48, "0 to 1.5 eV": 0.5}, "shares_at_the_fermi_level_percent": {"Ni 3d": 70, "As 4p": 16, "Ba 5d": 7, "As 4s": 1, "the rest": 6}, "states_at_the_fermi_level_per_eV_per_atom_of_its_element": {"Ba 5d": 0.26, "Ni 3d": 0.68, "As 4s": 0.021, "As 4p": 0.3}}, "structure": {"cell": {"a": 4.005, "c": 24.837}, "sites": [["Ba", "3a", 0, 0, 0], ["Ni", "6c", 0, 0, 0.1462], ["Ni", "6c", 0, 0, 0.4492], ["As", "6c", 0, 0, 0.24]], "relaxed_in": "r²SCAN", "starting_structure": "a calculated one from the Alexandria database"}, "ground_state": {"method": "r²SCAN", "program": "our DFT code", "energy_above_hull_meV_per_atom": 58, "magnetic_order": "none"}, "notes_on_the_results": {"notes": ["Within 1.5 eV of the Fermi level the density of states, per eV and atom and averaged over about 0.1 eV, is highest (3.26) at −0.95 eV. It stays above half of that from −1.28 to −0.78 eV. Within 1.5 eV of the Fermi level it is lowest (0.28) at the upper end of that range."]}, "run_times": {"this_property": ["Our DFT code, r²SCAN single point with density of states, 2 runs (7 atoms, 10×10×10 k-mesh, 19×19×19 k-mesh for the density of states): 17 to 41 s each on 16 vCPUs.", "Of these, the runs added for the analysis of the shells (methods run: r²SCAN) used 4.5 vCPU-minutes.", "Of these, the runs added for the analysis of the Fermi level (methods run: r²SCAN) used 11 vCPU-minutes.", "A calculation may also rest on runs that weren't added for it."]}}